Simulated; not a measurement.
{"formula": "ZrSe", "space_group": "P6_3/mmc", "property": "optical response and colour of a metal", "method": {"name": "r²SCAN", "program": "dft", "known_error": "In our tests on 21 metals, its reflectance near 633 nm missed the measured one by 4 percentage points in the median, but by 19 to 28 in copper, TiN and AuAl₂, and in an earlier test by 38 in VN."}, "notes": ["The spectrum is that of independent particles, without local fields or spin–orbit coupling. The free electrons' damping isn't calculated, but taken as 0.1 eV. The transitions between bands are smeared by 0.1 eV, and their lifetimes, which would smooth peaks and dips, are left out.", "A reflectance is a flat surface's at normal incidence, and the colour is that of its mirror reflection in daylight. They and ε are means over polarisations. The film is free-standing and has that mean ε, and the sunlight is AM1.5G. The sphere is far smaller than the wavelength, and a value for a range is a mean over photon energy.", "The lowest plasmon is taken as the first energy at which ε₁ rises through zero with an ε₂ under 2, or under 5 if that zero is sharp. The strongest peak of energy loss can lie far higher. Over 8 eV ε₁ often grazes zero, so the plasmon can be many eV wide, and another zero could have counted. Its energy hasn't been tested against measurement."], "values": {"unscreened_plasma_energy_of_free_electrons_eV": 3.34, "polarisation_of_plasmon_and_onset": "none, as they are those of the mean ε", "lowest_plasmon_eV": 19.84, "interband_onset_eV": null, "reflectance_percent": {"450 nm": 45, "550 nm": 50, "633 nm": 50, "650 nm": 51}, "permittivity_at_633_nm": {"ε1": 0.47, "ε2": 17}, "interband_ε2": {"0.5 eV": 48, "0.75 eV": 42, "1 eV": 33, "1.25 eV": 27, "1.5 eV": 22, "2 eV": 17, "3 eV": 10, "5 eV": 6.2}, "colour_CIELAB": {"L*": 76, "a*": -2, "b*": 4, "C*": 4}, "sunlight_absorbed_by_an_opaque_piece_percent": 46, "daylight_through_a_10_nm_film_percent": 28, "width_of_hyperbolic_range_eV": 0.0, "absorption_of_a_small_sphere_in_water_um2_per_um3": {"400 to 700 nm": 18, "700 to 1350 nm": 5.9}, "mean_interband_ε2_from_800_to_2500_nm": 34}, "structure": {"cell": {"a": 3.523, "c": 7.431}, "sites": [["Zr", "2a", 0, 0, 0], ["Se", "2c", "1/3", "2/3", 0.25]], "relaxed_in": "r²SCAN", "starting_structure": "a calculated one from the Alexandria database"}, "ground_state": {"method": "r²SCAN", "program": "dft", "energy_above_hull_meV_per_atom": 104, "magnetic_order": "none"}, "notes_on_the_results": {"notes": ["The free electrons' plasma energy is 3.34 eV (3.3 across c and 3.4 along c). The mean ε₁ first rises through zero at 1.87 eV, but with an ε₂ of 18 that is too damped to count as a plasmon. The lowest zero that is sharp, or has little loss, is the plasmon at 19.84 eV.", "Up to 8 eV, the mean ε₂ of the transitions between bands has a local peak of 11 at 5.8 eV. It is already over 1 at 0.3 eV, the lowest energy that is looked at, so no onset is given. A clear window, in which it stays under 1 just above the plasmon, is looked for only where the plasmon lies under 5 eV.", "At 633 nm, by axis, ε is −0.23 + 19i across c and 1.9 + 14i along c. Depending on the polarisation, it reflects 53% across c and 46% along c, a contrast of 7 points.", "Between 0.5 and 5 eV, a small sphere of it in water absorbs with its most prominent peak at 3.77 eV, where its cross-section for each volume is 43 μm² per μm³ and ε is −0.68 + 6.3i for the polarisation that absorbs most. The sphere's plasmon needs ε₁ near −3.5 and a small ε₂.", "From 1.70 eV to 3.93 eV, ε₁ is negative for one polarisation and positive for another, and that is the widest of several such stretches. But to count as hyperbolic it has to be larger in size than ε₂ in both, and no such range is 0.05 eV wide. Within that stretch it comes nearest at 2.67 eV, where ε is −3.4 + 12i across c and 2.7 + 9.7i along c.", "The remaining notes are on the crystal's structure and ground state.", "The crystal lies 104 meV per atom above another structure of this formula, one from the Materials Project in space group P-6m2."]}, "run_times": {"this_property": ["r²SCAN single point with independent-particle optics (4 atoms, 864 k-points, 63 bands, k·p interpolation between the k-points): 34 s on 4 vCPUs (AMD EPYC)."]}}